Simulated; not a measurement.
{"formula": "FeCuAl", "space_group": "P4/nmm", "property": "relaxed structure and formation energy", "method": {"name": "r²SCAN", "program": "dft", "known_error": "On magnetic metals in our tests, it missed measured formation enthalpies by 0.08 eV per atom and volumes by 2% on average. Its competing phases and elements may have used any of our builds. Put on one zero, their energies agreed within 0.13 meV per atom in nine of ten, but about one magnetic run in fifty ended in another state."}, "notes": ["A learned potential took the relaxation's first steps, and DFT finished it. No distortion of lower symmetry was looked for, except any that an order of spins or orbitals brings, so the crystal may be unstable against one.", "The hull is built from a list of measured and predicted phases of these elements, in the same method. Most of those were relaxed by a learned potential and then loosely by DFT, which in a few left the potential's cell as it was.", "In our tests the cohesive energies of 22 transition metals missed by 0.4 eV per atom on average, and a compound carries its elements' errors in proportion.", "The states at the Fermi level are averaged over about 0.1 eV.", "The formation energy is relative to ferromagnetic bcc Fe, fcc Cu and fcc Al.", "Our list of phases has no other structure of this formula, so none was compared.", "r²SCAN puts the magnetic metals Cr, Fe and Co too low in energy beside many of their compounds, so one that has been made can seem unstable, most of all where that element is among its competing phases. In our tests, the formation energies of CoSb, Co₂P, Zr₂Co, HfCo₂, FeGe, FeSi and Cr₃Si lay about 0.1 to 0.2 eV per atom above measured ones, but those of Pt's alloys with Cr or Fe (CrPt₃, FePt, FePt₃ and Fe₃Pt) lay about as far below.", "r²SCAN can give a metal moments that are too large, or that the real one lacks, and can choose the wrong order."], "structure": {"origin_choice": 2, "cell": {"a": 2.967, "c": 8.397}, "sites": [["Fe", "2c", 0.25, 0.25, 0.0729], ["Cu", "2c", 0.25, 0.25, 0.4168], ["Al", "2c", 0.25, 0.25, 0.7525]], "relaxed_in": "r²SCAN", "before_relaxation": {"source": "a calculated one from the Alexandria database", "space_group": "P4/nmm", "origin_choice": 2, "cell": {"a": 2.975, "c": 8.433}, "sites": [["Fe", "2c", 0.25, 0.25, 0.074], ["Cu", "2c", 0.25, 0.25, 0.4149], ["Al", "2c", 0.25, 0.25, 0.7559]]}}, "values": {"formation_energy_eV_per_atom": -0.204, "energy_above_hull_meV_per_atom": 26, "cohesive_energy_eV_per_atom": 4.25, "band_gap_eV": 0.0, "states_at_fermi_level_per_eV_per_atom": 0.45, "unenhanced_sommerfeld_coefficient_mJ_per_K2_per_mol_of_atoms": 1.06, "density_g_per_cm3": 6.57, "volume_Å3_per_atom": 12.32, "magnetic_order": "ferromagnetic", "kind_of_order_is_decided_in_this_method": true, "net_moment_μB_per_formula_unit": 2.3, "dimensions_of_bonding": 3, "is_polar": false, "nearest_neighbours_Å": {"Fe–Fe": 2.43, "Cu–Cu": 2.52, "Cu–Al": 2.53}, "neighbours": {"Fe": "4 Fe at 2.43 Å, 5 Al (4 at 2.56 and 1 at 2.69 Å) and 1 Cu at 2.89 Å", "Cu": "8 Cu (4 at 2.52 and 4 at 2.97 Å), 5 Al (4 at 2.53 and 1 at 2.82 Å) and 1 Fe at 2.89 Å", "Al": "5 Cu (4 at 2.53 and 1 at 2.82 Å), 5 Fe (4 at 2.56 and 1 at 2.69 Å) and 4 Al at 2.97 Å"}, "lowest_mixture_of_other_formulas": [{"formula": "Fe2Al", "space_group": "P-3m1", "share_of_atoms": 0.474, "formation_energy_eV_per_atom": -0.227, "structure_is_from": "Alexandria"}, {"formula": "Cu9Al4", "space_group": "P-43m", "share_of_atoms": 0.456, "formation_energy_eV_per_atom": -0.23, "structure_is_from": "the Materials Project"}, {"formula": "FeCuAl2", "space_group": "P4/mmm", "share_of_atoms": 0.07, "formation_energy_eV_per_atom": -0.254, "structure_is_from": "Alexandria"}], "energy_above_that_mixture_meV_per_atom": 26}, "notes_on_the_results": {"notes": ["The relaxed crystal is itself among the listed phases, one from Alexandria."]}, "run_times": {"relaxation_and_ground_state": ["The learned potential PET-OMat, first guess at the structure, which DFT may not use (6 atoms): 9 s on 4 vCPUs (AMD EPYC).", "r²SCAN single point, 10 runs: from 6 s (6 atoms, 432 k-points, light settings) to 42 s (24 atoms, 108 k-points, spin-polarised, light settings) on 4 vCPUs, summing to 3.1 min.", "r²SCAN single point, 3 runs (spin-polarised, light settings): from 10 s (12 atoms, 216 k-points) to 11 s (24 atoms, 108 k-points) on 16 vCPUs (AMD EPYC), summing to 31 s.", "r²SCAN relaxation, 3 runs (spin-polarised): from 14 s (6 atoms, 486 k-points, 7 steps) to 2.0 min (12 atoms, 324 k-points, 13 steps) on 4 vCPUs (Intel Xeon), summing to 3.1 min.", "r²SCAN relaxation (12 atoms, 242 k-points, spin-polarised, 5 steps): 12 s on 16 vCPUs (AMD EPYC).", "r²SCAN single point, 2 runs (spin-polarised, light settings): 31 s (6 atoms, 432 k-points) and 2.1 min (12 atoms, 288 k-points) on 4 vCPUs (AMD EPYC).", "r²SCAN single point with band energies (6 atoms, 1,152 k-points, bands at 278 k-points, spin-polarised): 27 s on 4 vCPUs (Intel Xeon 6975P-C).", "Together these used 49 vCPU-minutes."]}}